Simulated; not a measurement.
{"formula": "K3TaTe3S", "space_group": "R3m", "property": "relaxed structure and formation energy", "method": {"name": "r²SCAN+rVV10", "program": "dft"}, "notes": ["A learned potential took the relaxation's first steps, and DFT finished it. No distortion of lower symmetry was looked for, except any that an order of spins or orbitals brings, so the crystal may be unstable against one.", "The values with spin–orbit coupling rest on a further run, with no atom moved. All the others leave it out.", "The hull is built from a list of measured and predicted phases of these elements, in the same method. Most of those were relaxed by a learned potential and then loosely by DFT, which in a few left the potential's cell as it was.", "In our tests the cohesive energies of 22 transition metals missed by 0.4 eV per atom on average, and a compound carries its elements' errors in proportion.", "The formation energy is relative to bcc K, bcc Ta, trigonal Te and orthorhombic S₈.", "Our list of phases has no other structure of this formula, so none was compared.", "The gap in r²SCAN+rVV10 is typically 20 to 30% too narrow, by our tests."], "values": {"formation_energy_eV_per_atom": -1.07, "energy_above_hull_meV_per_atom": 18, "cohesive_energy_eV_per_atom": 3.78, "band_gap_eV": 1.56, "gap_is_direct": true, "least_direct_gap_eV": 1.56, "density_g_per_cm3": 4.11, "volume_Å3_per_atom": 35.97, "magnetic_order": "none", "formation_energy_with_spin_orbit_eV_per_atom": -1.068, "band_gap_with_spin_orbit_eV": 1.47, "least_direct_gap_with_spin_orbit_eV": 1.47, "dimensions_of_bonding": 3, "is_polar": true, "nearest_neighbours_Å": {"Ta–S": 2.23, "Ta–Te": 2.64, "K–S": 3.12}, "neighbours": {"K": "1 S at 3.12 Å and 6 Te (4 at 3.53 to 3.61 and 2 at 4.05 Å)", "Ta": "1 S at 2.23 Å and 3 Te at 2.64 Å [TaSTe₃ tetrahedron]", "Te": "1 Ta at 2.64 Å and 6 K (4 at 3.53 to 3.61 and 2 at 4.05 Å)", "S": "1 Ta at 2.23 Å and 3 K at 3.12 Å"}, "lowest_mixture_of_other_formulas": [{"formula": "K3TaTe4", "space_group": "Pnma", "share_of_atoms": 0.5, "formation_energy_eV_per_atom": -0.943, "structure_is_by_analogy": true}, {"formula": "K2Ta3S6", "space_group": "Cmc2_1", "share_of_atoms": 0.229, "formation_energy_eV_per_atom": -1.432, "structure_is_by_analogy": true}, {"formula": "K2Te2", "space_group": "Pbam", "share_of_atoms": 0.188, "formation_energy_eV_per_atom": -1.014, "structure_is_by_analogy": true}, {"formula": "K5Te3", "space_group": "I4/m", "share_of_atoms": 0.083, "formation_energy_eV_per_atom": -1.177, "structure_is_from": "the Materials Project"}], "energy_above_that_mixture_meV_per_atom": 18}, "structure": {"cell": {"a": 11.903, "c": 7.037}, "sites": [["K", "9b", 0.1499, 0.8501, 0], ["Ta", "3a", 0, 0, 0.6231], ["Te", "9b", 0.1216, 0.8784, 0.5058], ["S", "3a", 0, 0, 0.9401]], "relaxed_in": "r²SCAN+rVV10", "before_relaxation": {"source": "a guess, made by putting other elements into another crystal's structure, and relaxing or resizing it with learned potentials", "space_group": "R3m", "cell": {"a": 12.039, "c": 7.074}, "sites": [["K", "9b", 0.1491, 0.8509, 0], ["Ta", "3a", 0, 0, 0.6224], ["Te", "9b", 0.1197, 0.8803, 0.5045], ["S", "3a", 0, 0, 0.9382]]}}, "notes_on_the_results": {"notes": ["The relaxed crystal is itself among the listed phases, one built by analogy with a form of K₃TaTe₃Se.", "No moments survive from a start with parallel spins.", "The band gap is direct, at the zone-boundary point k = (0, 1, 0.5). Here k is in the reciprocal axes of the conventional cell."], "on_the_method": {"known_error": "On compounds with a large volume per atom in our tests, it missed measured formation enthalpies by 0.06 eV per atom and volumes by 1.7% on average. Its competing phases and elements may have used any of our builds. Put on one zero, their energies agreed within 0.13 meV per atom in nine of ten, but about one magnetic run in fifty ended in another state."}}, "run_times": {"relaxation_and_ground_state": ["The learned potential PET-MAD, first guess at the structure, which DFT may not use (8 atoms): 15 s on 4 vCPUs (Intel Xeon).", "r²SCAN+rVV10 single point, 2 runs (8 atoms): 10 s (3×3×3 k-mesh) and 16 s (32 k-points, spin-polarised) on 4 vCPUs (Intel Xeon).", "r²SCAN+rVV10 relaxation (8 atoms, 32 k-points, 7 steps): 27 s on 4 vCPUs (Intel Xeon).", "r²SCAN+rVV10 relaxation (8 atoms, 175 k-points, 2 steps): 5 s on 16 vCPUs (AMD EPYC).", "r²SCAN+rVV10 single point with band energies, 2 runs (8 atoms, 32 k-points): 13 s (bands at 3 k-points) and 21 s (bands at 33 k-points) on 4 vCPUs (Intel Xeon).", "r²SCAN+rVV10+SOC single point with band energies (8 atoms, 3×3×3 k-mesh, bands at 9 k-points): 12 s on 16 vCPUs (Intel Xeon).", "Together these used 11 vCPU-minutes."]}}